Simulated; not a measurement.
{"step": "SiHOH* → OH* + SiH*", "face": "hexagonal MoSi₂(10-11)", "about": "Part of a network of reactions for the thermal atomic layer deposition of MoSi2 on itself. The slab was cut from the crystal at rev-vdW-DF2's lattice (a = 4.612, c = 6.600 Å), and is 6.8 Å thick, with its lowest 45% of atoms held and Si outermost. In rev-vdW-DF2 it had the lowest surface energy, by only 0.7%, of 24 endings of 6 low-index faces that aren't polar, each in its smallest cell, at chemical potentials midway between those of the film's equilibria with its two neighbouring solids. In rev-vdW-DF2's tests of this slab with Cl, CO and an adatom, a finer k-mesh than the energies' moved an energy of adsorption by up to 0.02 eV (1.5%), a wider cell (where the site was the same) by 0.02 eV (1.3%), and more held layers by 0.03 eV (2.0%), where the percentages are of those energies' mean size. The solid MoSi2 of a cycle's reactions is the usual form, against which this one's static energy is +0.028 eV an atom in rev-vdW-DF2. The film is taken to be this form of the crystal, though it may grow in another, or be amorphous.", "method": "Plane-wave PAW DFT in our DFT code. rev-vdW-DF2 made the structures and vibrations, from starts that learned potentials proposed, and r²SCAN+rVV10, optB88-vdW and RPBE are single points on those structures. optB88-vdW is close kin to rev-vdW-DF2, so their agreement shows little, and RPBE has no dispersion, so it binds large fragments too weakly. A star marks what is adsorbed. Each fragment is alone in its cell on a clean face, where a film that grows is crowded and rough. Energies are electronic, with no zero-point energy unless they say so. The slab is Mo18Si42, with its lowest 27 atoms held, in a cell of 1.07 nm² by 22.5 Å, with a dipole correction. Its k-mesh is 2×2 shifted for structures and 3×3 for energies, which are extrapolated from a Gaussian smearing of 0.2 eV. Each energy had a search for lower electronic states. rev-vdW-DF2's also tested for a magnet, and the other methods have spin only where it found one. Wavenumbers are with the slab held still, so by the reduced mass the stretch of a bond to one of its atoms is too low, by up to about half where that atom is much the lighter. Reactants and products are each at their lowest found, and apart, from runs that aren't among those timed here. Atoms count as bonded within 1.22 times the sum of their covalent radii plus 0.1 Å, and hollows of different stacking aren't told apart.", "search": "The learned potential PET-MAD began 18 scans and 40 guesses with the bonds half made, and refined the lowest, which it also tried at 24 other places. Another learned potential climbed from 32 copies of the lowest tops. DFT tried 3 of the lowest paths, and a lower one may exist. Moves between sites and conformers are taken to be faster than the step. One calculator jumped between all these structures, which is the likely cause of any warning on its trajectory's energy.", "known_errors": ["Against 15 barriers of small molecules on Ru, Rh, Ir and NiAl, derived from measurements (three are those of functionals that match molecular beams, one of them RPBE), the mean absolute error was 0.41 eV (46% of the mean size) in rev-vdW-DF2, 0.50 (55%) in r²SCAN+rVV10, 0.35 (39%) in optB88-vdW and 0.16 (18%) in RPBE. On average rev-vdW-DF2 put the 7 from the gas 0.56 eV (77%) too low, the 5 splittings on the surface 0.29 eV (31%) too low and the 3 recombinations 0.28 eV (22%) too high. In rev-vdW-DF2, 29 differences between them of over 0.2 eV (0.87 on average) were 58% off, and 86% had the right sign. So rev-vdW-DF2 missed our pass mark (0.2 eV and 25%, with differences under 50% off and 85% right in sign). RPBE met it. Trends between faces are barely tested. No measured case had a halogen, a precursor or a large ligand, or was on Mo or a silicide.", "A random 162 steps were searched again on PET-MAD alone, about three times as hard and from another seed. In rev-vdW-DF2 its top was over 0.1 eV lower (about 14% of a typical barrier) in 24, and that much higher in 11. Only 10 of the lower ones were converged saddles that lead to the products, and those were at most 0.5 eV lower.", "As a test of the program alone, VASP made r²SCAN+rVV10 single points on the same structures for 1099 steps of smaller fragments without spin. Its barriers differed from our DFT code's by a mean 0.004 eV (0.6% of their mean size), and by at most 0.03."], "outcome": "The top is a saddle that was converged on DFT's forces, with a negative curvature along its mode. DFT relaxations from its two sides gave the structures before and after it. Those could stop at 0.05 eV/Å, so either may be a shelf and no true minimum.", "top_above_the_reactants_eV": {"rev-vdW-DF2": 0.23, "r²SCAN+rVV10": 0.23, "optB88-vdW": 0.23, "RPBE": 0.17, "range": "0.06 eV, 28% of their mean size (0.00 eV without RPBE)"}, "reaction_energy_eV": {"rev-vdW-DF2": -0.22, "r²SCAN+rVV10": -0.32, "optB88-vdW": -0.25, "RPBE": -0.21, "range": "0.11 eV, 44% of their mean size (0.10 eV without RPBE)", "signs": "agree"}, "rates": {"about": "By transition-state theory, at kT/h over the highest in free energy of the top and the two sides, with no tunnelling, diffusion or count of equivalent paths. Where two fragments meet, a constant is per site, and is to be multiplied by both coverages. The adsorbate's atoms vibrate harmonically on a rigid slab, with imaginary modes and those under 50 cm⁻¹ raised to that, which understates the entropy of what is loosely bound.", "°C": [200, 300, 400], "forward": {"rev-vdW-DF2_zero_point_change_to_the_top_eV": -0.03, "rev-vdW-DF2_prefactor_over_the_top_at_300_°C_per_s": "6.2e+12", "log10_rate_constant_per_s": {"rev-vdW-DF2": [10.6, 11.0, 11.3], "r²SCAN+rVV10": [10.6, 11.0, 11.3], "optB88-vdW": [10.6, 11.0, 11.3], "RPBE": [11.2, 11.5, 11.7], "range": [0.6, 0.5, 0.4], "range_without_RPBE": [0.0, 0.0, 0.0]}}, "backward": {"rev-vdW-DF2_zero_point_change_to_the_top_eV": 0.0, "rev-vdW-DF2_prefactor_over_the_top_at_300_°C_per_s": "4.3e+12", "log10_rate_constant_per_s": {"rev-vdW-DF2": [7.9, 8.7, 9.3], "r²SCAN+rVV10": [6.8, 7.8, 8.6], "optB88-vdW": [7.5, 8.4, 9.1], "RPBE": [8.5, 9.2, 9.7], "range": [1.7, 1.4, 1.1], "range_without_RPBE": [1.1, 0.9, 0.7]}}}, "in_rev-vdW-DF2": {"apart": {"SiHOH*": "O to 1 Si; Si to 2 Mo and 3 Si", "OH*": "O to 1 Mo and 1 Si", "SiH*": "Si to 2 Mo and 3 Si"}, "along_the_path": {"before": {"eV_against_the_top_on_the_structures_mesh": -0.02, "parting_O1–Si3_Å": 1.95, "bonded": "O to 1 Si; Si to 2 Mo and 2 Si"}, "top": {"eV_against_the_top_on_the_structures_mesh": 0.0, "parting_O1–Si3_Å": 2.21, "bonded": "O to 1 Si; Si to 2 Mo and 3 Si"}, "after": {"eV_against_the_top_on_the_structures_mesh": -0.23, "parting_O1–Si3_Å": 3.19, "bonded": "O to 1 Si; Si to 2 Mo and 3 Si"}}, "at_the_top": {"bonds_to_the_slab_Å": {"O1–Si(s)": [1.77], "Si3–Mo(s)": [2.49, 2.56], "Si3–Si(s)": [2.58, 2.74, 2.92]}, "own_bonds_Å": {"O1–H2": 0.98, "O1–Si3": 2.21, "Si3–H4": 1.5}, "bader_charge_e": -0.57, "bader_charges_e": {"O1": -1.38, "H2": 0.55, "Si3": 0.87, "H4": -0.61}, "work_function_eV": {"clean": 5.07, "with_it": 4.75}, "d_band_centre_of_the_bonded_atoms_when_clean_eV": -0.19, "largest_move_of_a_slab_atom_Å": 0.16, "wavenumbers_cm-1": "139i 172 196 223 317 501 560 588 689 869 2113 3498", "structure_Å": "O1 0.00 0.00 1.23; H2 0.71 -0.48 1.71; Si3 -1.78 -1.12 0.55; H4 -1.99 -1.59 1.95; Si(s) 0.25 0.07 -0.52; Mo(s) -0.82 -2.22 -1.56; Mo(s) -2.24 0.60 -1.20; Si(s) -2.94 -3.52 -0.63; Si(s) -4.43 -0.74 -0.01"}}, "run_times": ["a search for a fragment's poses with the learned potential PET-MAD (64 atoms): 201 s on 16 vCPUs (AMD EPYC).", "a search for a step's saddles with the learned potential PET-MAD (64 atoms): 922 s on 16 vCPUs (Intel Xeon).", "rev-vdW-DF2 search for a saddle and its ends in our DFT code, with the learned potential PET-MAD choosing the steps, 2 runs (64 atoms): 241 to 395 s each on 16 vCPUs (AMD EPYC, Intel Xeon).", "rev-vdW-DF2 relaxation of a slab in our DFT code (60 atoms): 35 s on 16 vCPUs (Intel Xeon).", "rev-vdW-DF2 single point on a slab in our DFT code, with a search for lower electronic states, 3 runs (60 to 64 atoms): 17 to 586 s each on 16 vCPUs (AMD EPYC, Intel Xeon).", "r²SCAN+rVV10 single point on a slab in our DFT code, with a search for lower electronic states, 2 runs (60 to 64 atoms): 61 to 79 s each on 16 vCPUs (AMD EPYC).", "optB88-vdW single point on a slab in our DFT code, with a search for lower electronic states, 2 runs (60 to 64 atoms): 62 to 101 s each on 16 vCPUs (Intel Xeon).", "RPBE single point on a slab in our DFT code, with a search for lower electronic states, 2 runs (60 to 64 atoms): 26 to 34 s each on 16 vCPUs (Intel Xeon).", "searches for saddles and their ends with a learned potential, and not DFT (64 atoms): 15 s on one shared H100.", "rev-vdW-DF2 force constants of an adsorbate by finite differences in our DFT code (64 atoms): 385 s on 16 vCPUs (Intel Xeon)."]}